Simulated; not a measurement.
{"formula": "C7H6CuMo2N4O7", "space_group": "P-1", "property": "Bader charges", "method": {"name": "r²SCAN+rVV10, with Bader's analysis of the density", "program": "our DFT code", "known_error": "In our tests on over 100 crystals, our DFT code's and VASP's mean charges of an element differed by 0.01 e in the median, and by about 0.3 e at most, in perchlorates, where our DFT code's match a calculation with all the electrons."}, "notes": ["Sites are numbered by element in the order of the structure's list, and are given only where an element's atoms differ by 0.05 e or more.", "A Bader charge is not an oxidation state: in a salt it's usually smaller, and in an alloy it also counts how the atoms share the space.", "Our own script averages the atoms' charges, and gives any maximum of the density on a bond between two like atoms of a non-metal or metalloid to those atoms.", "The remaining notes are on the crystal's structure and ground state.", "r²SCAN binds monovalent Cu in oxides too weakly against divalent Cu and the metal, by about 0.1 eV for each Cu atom in our test against measurement. So it makes Cu₂O unstable against CuO and Cu, though the real one is stable.", "Without a U, the gap in r²SCAN+rVV10 of a compound with moments on an open d shell can be several times too narrow.", "r²SCAN+rVV10 can choose the wrong magnetic order, or give one to a crystal that really has none."], "values": {"mean_charges_e": {"Cu": 1.2, "Mo": 2.78, "C": 0.44, "O": -1.02, "N": -1.03, "H": 0.24}, "charges_of_unlike_sites_e": {"C1": 0.6, "C2": 0.51, "C3": 0.44, "C4": 0.53, "C5": 0.54, "C6": -0.04, "C7": 0.46, "O1": -0.99, "O2": -1.02, "O3": -1.04, "O4": -0.93, "O5": -1.16, "O6": -1.11, "O7": -0.9, "N1": -1.34, "N2": -1.27, "N3": -0.73, "N4": -0.75, "H1": 0.13, "H2": 0.57, "H3": 0.19, "H4": 0.19, "H5": 0.12, "H6": 0.23}, "mean_basin_volumes_Å3": {"Cu": 10.6, "Mo": 9.2, "C": 9.4, "O": 14.7, "N": 11.5, "H": 4.4}}, "structure": {"cell": {"a": 5.088, "b": 9.415, "c": 12.194, "alpha": 110.54, "beta": 94.09, "gamma": 90.74}, "sites": [["Cu", "2i", 0.2483, 0.0719, 0.1193], ["Mo", "2i", 0.1728, 0.0662, 0.7229], ["Mo", "2i", 0.3713, 0.1177, 0.4395], ["C", "2i", 0.0361, 0.6557, 0.7192], ["C", "2i", 0.0667, 0.5007, 0.6646], ["C", "2i", 0.1963, 0.7355, 0.0229], ["C", "2i", 0.2744, 0.5477, 0.2335], ["C", "2i", 0.306, 0.3926, 0.182], ["C", "2i", 0.3114, 0.6096, 0.9486], ["C", "2i", 0.4958, 0.3281, 0.0991], ["O", "2i", 0.0436, 0.1605, 0.4126], ["O", "2i", 0.0543, -0.0029, 0.8297], ["O", "2i", 0.1227, 0.8777, 0.3373], ["O", "2i", 0.3148, 0.2409, 0.8062], ["O", "2i", 0.3398, 0.0447, 0.5685], ["O", "2i", 0.4883, 0.9265, 0.7078], ["O", "2i", 0.485, 0.7069, 0.4841], ["N", "2i", 0.0913, 0.5949, 0.3092], ["N", "2i", 0.1516, 0.2926, 0.2077], ["N", "2i", 0.3136, 0.8637, 0.0194], ["N", "2i", 0.4991, 0.175, 0.055], ["H", "2i", 0.0354, 0.7421, 0.077], ["H", "2i", 0.0832, 0.716, 0.3442], ["H", "2i", 0.1642, 0.738, 0.7037], ["H", "2i", 0.2137, 0.4527, 0.603], ["H", "2i", 0.2662, 0.4907, 0.9303], ["H", "2i", 0.3942, 0.6338, 0.2174]], "relaxed_in": "r²SCAN+rVV10", "starting_structure": "a measured one from the Crystallography Open Database"}, "ground_state": {"method": "r²SCAN+rVV10", "program": "our DFT code", "energy_above_hull_meV_per_atom": 199, "magnetic_order": "antiferromagnetic"}, "notes_on_the_results": {"notes": ["The remaining notes are on the crystal's structure and ground state.", "Its volume ends 7% smaller than in the measured structure from which it began. The calculation leaves out thermal and zero-point expansion."]}, "run_times": {"this_property": ["Our DFT code, r²SCAN+rVV10 single point with Bader charges (54 atoms, 84 k-points, spin-polarised): 5.1 min on 16 vCPUs (AMD EPYC)."]}}